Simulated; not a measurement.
{"material": "amorphous As₃₉S₆₁", "nominal_atomic_percent": {"As": 39.0, "S": 61.0}, "how_its_cells_were_made": "A learned potential (a NEP) cooled 6 melts of about 100 atoms (starting temperature 1200 K) at 0.7 K/ps, under 0.3 GPa, and another, PET-MAD, annealed them. VASP, in r²SCAN+rVV10 without spin, then relaxed each glass's atoms and volume at 0 K. The melts were cooled under a load, which was chosen to bring six trial glasses near their measured densities. So fast a quench leaves more disorder than a real glass has, and the composition may really crystallise or unmix.", "cell": "Number 4 of 6. One cell's values scatter about the glass's.", "atoms_in_the_cell": {"As": 40, "S": 62}, "structure": {"method": "A learned potential's quench, last relaxed in r²SCAN+rVV10 by our DFT code.", "cubic_cell_side_angstrom": 13.963, "positions_angstrom": {"As": [[6.82, 11.07, 10.94], [7.96, 2.21, 5.81], [12.59, 5.15, 13.4], [10.31, 11.99, 4.84], [0.69, 3.32, 11.86], [3.25, 0.68, 5.26], [8.65, 5.34, 11.05], [0.9, 1.75, 13.85], [6.99, 13.73, 2.14], [4.29, 5.74, 8.31], [3.99, 13.25, 11.79], [5.35, 4.47, 5.22], [8.73, 2.16, 11.61], [8.97, 2.38, 2.31], [3.77, 0.08, 0.26], [11.05, 12.84, 8.71], [8.13, 10.43, 3.19], [11.49, 12.25, 13.76], [11.55, 3.94, 6.81], [3.54, 5.19, 2.34], [12.86, 6.93, 8.14], [4.58, 10.79, 13.56], [10.31, 10.98, 11.93], [9.23, 5.11, 4.39], [11.94, 8.51, 13.34], [3.97, 8.8, 6.54], [13.85, 13.52, 4.35], [5.16, 4.73, 11.66], [1.04, 7.69, 4.88], [6.86, 9.74, 7.81], [12.71, 10.18, 6.27], [0.98, 4.14, 8.4], [12.65, 2.41, 2.87], [3.04, 11.5, 4.68], [0.28, 7.65, 1.74], [6.84, 1.25, 8.78], [12.85, 0.6, 11.28], [6.1, 6.46, 0.48], [5.17, 8.39, 1.94], [3.52, 1.79, 9.51]], "S": [[11.82, 8.69, 9.13], [0.87, 5.37, 12.83], [4.99, 3.75, 7.37], [6.55, 6.05, 10.46], [3.37, 5.08, 10.27], [11.45, 4.85, 4.73], [12.98, 12.94, 7.46], [4.83, 0.27, 8.38], [7.42, 7.76, 5.2], [12.78, 7.85, 5.91], [7.78, 13.15, 8.24], [3.33, 3.99, 4.24], [1.93, 9.69, 6.44], [8.01, 9.55, 9.78], [13.55, 11.76, 12.94], [9.51, 13.72, 7.26], [6.66, 1.29, 11.03], [12.91, 0.63, 6.21], [0.57, 9.27, 3.37], [0.39, 6.02, 3.22], [13.22, 10.02, 8.52], [7.09, 7.51, 7.22], [11.96, 7.61, 1.46], [7.1, 11.55, 1.52], [4.71, 9.62, 8.57], [1.42, 1.1, 3.86], [3.96, 7.23, 3.4], [9.83, 9.3, 13.44], [8.46, 12.21, 12.08], [4.42, 13.27, 3.9], [12.54, 0.16, 2.58], [4.32, 6.31, 13.08], [11.53, 0.43, 13.11], [8.06, 11.98, 4.86], [10.49, 10.28, 6.44], [13.34, 12.32, 10.99], [9.6, 1.61, 4.37], [2.94, 11.24, 12.05], [6.0, 0.52, 0.23], [0.26, 3.25, 1.43], [6.05, 9.49, 12.39], [2.42, 12.85, 6.41], [3.12, 2.24, 13.9], [2.24, 5.76, 7.35], [4.96, 10.39, 5.2], [13.78, 4.29, 6.44], [11.0, 5.73, 8.15], [5.75, 4.77, 1.91], [3.46, 9.15, 0.65], [11.3, 0.92, 9.64], [9.0, 0.38, 1.25], [6.19, 2.5, 4.44], [8.17, 4.03, 12.84], [9.39, 7.32, 4.91], [8.44, 4.38, 6.39], [1.82, 2.05, 7.99], [11.59, 6.65, 12.06], [9.11, 3.47, 9.79], [10.94, 3.12, 1.51], [10.36, 10.81, 2.89], [12.37, 3.51, 11.8], [2.3, 0.28, 10.72]]}}, "density": {"method": "The volume that VASP's r²SCAN+rVV10 gave after the learned potential's quench.", "known_error": "It was about 4% under the measured density in 32 chalcogenide glasses and films.", "g_per_cm3": 3.04}, "thermal_conductivity": {"method": "Calculated by the harmonic theory of Allen and Feldman, in r²SCAN+rVV10 without spin, by our plane-wave PAW DFT code. That relaxed the cell's atoms again at its volume, to 0.003 eV/Å, and found its force constants by perturbation theory, at 300 eV and Γ. They were interpolated to 4×4×4 wavevectors, with the long-ranged forces of the Born charges. A mode's diffusivity sums its couplings to the others by the heat flux, and we gave that sum's delta function a Gaussian's standard deviation of 0.54 meV, which is four spacings of the lower half of the modes. The modes have Bose–Einstein statistics, and the structure is frozen at every temperature. Anharmonicity, the long free paths of sound waves, any electrons' heat and a film's interfaces are left out.", "known_error": "It usually reads low, and it failed its check on changes. For about 35 chalcogenide glasses and films at room temperature, it gave a median of about 0.75 of the measured value, and 0.6 to 1.15 for eight in ten. Most bulk selenides read about 0.7, as did Ge₂Sb₂Te₅, the best-measured film, while one laboratory's films and two Te-rich glasses mostly read high. It followed the changes among bulk Ge–Ga–Se glasses, but among like tellurides it did worse than assuming none. Other temperatures are unchecked, and many such glasses soften or crystallise below 600 K.", "at_300_k_w_per_m_k": 0.201, "along_x_y_and_z_at_300_k_w_per_m_k": [0.235, 0.181, 0.186], "by_temperature_w_per_m_k": {"100 K": 0.162, "150 K": 0.181, "200 K": 0.191, "250 K": 0.197, "300 K": 0.201, "400 K": 0.205, "500 K": 0.207, "600 K": 0.208}}, "dielectric_response": {"method": "Perturbation theory in r²SCAN+rVV10 by our DFT code, on one shifted k-point, with the ions' part from the harmonic modes at Γ. One soft mode can dominate that part in a cell.", "known_error": "These weren't checked against measurements, and defect levels in a quenched cell's gap can inflate them. In 99 chalcogenide cells the electronic constant was a median 6% above that of a method in VASP, and the static one 9%.", "electronic_dielectric_constant": 6.17, "static_dielectric_constant": 9.19, "mean_born_charges_e": {"As": 1.88, "S": -1.21}}, "run_times": ["r²SCAN+rVV10 relaxation, perturbation theory with a field and Allen–Feldman sums in our DFT code (102 atoms): 708 s on 16 vCPUs (AMD EPYC)."]}